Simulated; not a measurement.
{"formula": "Sr2TeF2", "space_group": "I4/mmm", "property": "point defect", "of": {"defect": "interstitial Sr"}, "method": {"name": "HSE06 supercell at one k-point, with the atoms held where r²SCAN left them after a search in PBEsol, and corrected for its size", "program": "VASP 6.6.1, with our DFT code for the band gap and the permittivities, and pydefect 0.10.1 for the correction"}, "notes": ["Charges from +2 to 0 were calculated, in a supercell of 60 atoms whose images lie 11.8 Å apart. There, at one mean-value k-point, away from Γ, VASP relaxed nine defect structures with PBEsol, and then, with r²SCAN, the best at each charge that the defect held. A relaxation stops, often at its first step in the second functional, once it is predicted to gain under 4 meV more in the first or 8 meV in the second, and that gain is counted. One that runs out of steps may have up to 50 meV left. The size correction (after Kumagai and Oba) uses a static permittivity of 10.7 to 11.8 by axis.", "Each charge's spin was chosen at a k-point that splits degenerate levels, and in PBEsol unless another came close there, so a higher one may be the true one. Only its likeliest places were calculated, so a lower one may have been missed. Only the nearest neighbours are listed, so longer bonds may be left out.", "The remaining notes are on the crystal's structure and ground state.", "The gap in r²SCAN is typically 20 to 30% too narrow, by our tests."], "caution": "Some of these results are doubtful; see the notes after them.", "values": {"host_band_gap_eV": 3.12, "stable_charges": [2, 1, 0], "further_charges_may_be_stable": true, "transition_levels": [{"charges": "+2/+1", "above_valence_band_eV": 1.97, "below_conduction_band_eV": 1.15}, {"charges": "+1/0", "above_valence_band_eV": 3.07, "below_conduction_band_eV": 0.06}]}, "structure": {"cell": {"a": 4.161, "c": 13.18}, "sites": [["Sr", "4e", 0, 0, 0.3534], ["Te", "2a", 0, 0, 0], ["F", "4d", 0, 0.5, 0.25]], "relaxed_in": "r²SCAN", "starting_structure": "a calculated one, made by putting other elements into a structure from the Materials Project or the Crystallography Open Database and relaxing it with the learned potential PET-OMat"}, "ground_state": {"method": "r²SCAN", "program": "our DFT code", "energy_above_hull_meV_per_atom": 16, "magnetic_order": "none"}, "notes_on_the_results": {"notes": ["VASP then ran HSE06 on three of the defect's structures and on the perfect cell, with the atoms held. Those are the states that were stable in r²SCAN or might become so, and the hybrid hasn't tested any other charge. The valence-band top is the perfect cell's highest level, moved by r²SCAN's step from its k-point to the true top, and the gap of 3.1 eV is HSE06's by our DFT code. These values leave out spin–orbit coupling, which narrows the ground state's gap by 0.04 eV.", "As the Fermi level rises through the gap, the defect's charge goes from +2 to +1, then 0. (+2/+1) lies 1.97 eV above the valence-band top and 1.15 eV below the conduction-band bottom. (+1/0) lies 3.07 eV above the valence-band top and 0.06 eV below the conduction-band bottom. No negative state was found to be stable in the gap.", "Counting from the valence-band top, the study from r²SCAN's energies, in the same gap, has (+2/+1) at 2.00 eV; (+1/0) at 2.90 eV.", "At a charge of +2, it has 4 F at 2.32 Å and 1 Te at 2.90 Å, and one Te atom has moved 0.7 Å away from it. At a charge of +1, with one unpaired electron and 73% of the atoms' spin on two Sr, it has 4 F at 2.32 Å and 1 Te at 3.18 Å, and one Sr atom has moved 1.5 Å away from it. At a charge of 0, with two unpaired electrons and 46% of the atoms' spin on one Sr, it has 4 F at 2.62 Å and 1 Te at 2.80 Å, and one Te atom has moved 1.2 Å away from it.", "No run was made at a negative charge, since the search stops where PBEsol shows no level of the defect's own for more electrons, so such a state isn't ruled out.", "HSE06 often makes so wide a gap too narrow, by a few tenths of an eV or, in the widest, by over 2 eV, so levels may lie further from one edge or both than is given, and one just inside the true gap may be missed."], "on_the_method": {"known_error": "This sort of defect wasn't checked systematically, but donors' levels deeper than 0.1 eV were 0.3 eV from measured ones on average, and anion vacancies' 0.5 eV."}}, "run_times": {"this_property": ["Our DFT code, r²SCAN single point (5 atoms, 72 k-points): 5 s on 4 vCPUs (Intel Xeon).", "Our DFT code, HSE06 single point (5 atoms, 72 k-points): 7 s on 16 vCPUs (AMD EPYC).", "Our DFT code, r²SCAN single point with band energies (5 atoms, 147 k-points, bands at 4 k-points): 6 s on 4 vCPUs (Intel Xeon).", "Our DFT code, r²SCAN DFPT Γ-point phonons, permittivity and Born charges with their ground state (5 atoms, 72 k-points, 243-point k-mesh for the density and further k-points of its own for the field's response): 68 s on 4 vCPUs (Intel Xeon).", "pydefect, finite-size charge corrections, 9 runs: 2 to 3 s each on 4 vCPUs (AMD EPYC), summing to 21 s.", "Its runs, timed or not, include those on the perfect crystal, and the semilocal search for the defect's structures."]}}